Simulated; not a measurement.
{"formula": "CaRh6Zn5", "space_group": "Immm", "property": "Bader charges", "method": {"name": "r²SCAN, with Bader's analysis of the density", "program": "our DFT code", "known_error": "In our tests on over 100 crystals, our DFT code's and VASP's mean charges of an element differed by 0.01 e in the median, and by about 0.3 e at most, in perchlorates, where our DFT code's match a calculation with all the electrons."}, "notes": ["Sites are numbered by element in the order of the structure's list, and are given only where an element's atoms differ by 0.05 e or more.", "A Bader charge is not an oxidation state: in a salt it's usually smaller, and in an alloy it also counts how the atoms share the space.", "Our own script averages the atoms' charges, and gives any maximum of the density on a bond between two like atoms of a non-metal or metalloid to those atoms.", "Electrons between the atoms, as in an electride, count as an atom's unless the density has a maximum there."], "structure": {"cell": {"a": 4.307, "b": 6.146, "c": 12.861}, "sites": [["Ca", "2a", 0, 0, 0], ["Rh", "4h", 0, 0.2254, 0.5], ["Rh", "8l", 0, 0.2641, 0.1746], ["Zn", "2d", 0.5, 0, 0.5], ["Zn", "4i", 0, 0, 0.3299], ["Zn", "4j", 0.5, 0, 0.1601]], "relaxed_in": "r²SCAN", "starting_structure": "a calculated one from the Alexandria database"}, "values": {"mean_charges_e": {"Ca": 1.23, "Rh": -0.54, "Zn": 0.4}, "charges_of_unlike_sites_e": {"Rh1": -0.6, "Rh2": -0.5, "Zn1": 0.4, "Zn2": 0.45, "Zn3": 0.36}, "mean_basin_volumes_Å3": {"Ca": 10.5, "Rh": 17.3, "Zn": 11.2}}, "ground_state": {"method": "r²SCAN", "program": "our DFT code", "energy_above_hull_meV_per_atom": 87, "magnetic_order": "none"}, "run_times": {"this_property": ["Our DFT code, r²SCAN single point with Bader charges (12 atoms, 540 k-points): 9 s on 16 vCPUs (AMD EPYC)."]}}